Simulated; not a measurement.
{"formula": "PbZrO3", "space_group": "Imma", "property": "electric field gradients and quadrupole couplings", "method": {"name": "r²SCAN", "program": "dft", "known_error": "In our tests on 74 crystals, 83 quadrupole couplings of various elements lay typically 10% from the measured ones, and within 25% four times in five, though small ones can be far off."}, "notes": ["The gradients are for atoms at rest. Vzz is the tensor's principal value of largest size. A coupling is the size of eQVzz/h, for the isotope's tabulated quadrupole moment Q (Stone, IAEA, INDC(NDS)-0833, 2021). A site's number counts its element's sites in the structure's order.", "Spin–orbit coupling is left out, which can move the gradients at and beside Pb. In our tests it moved some heavy elements' by next to nothing, and Bi's in Bi₂Se₃ by over half.", "We haven't compared a gradient at Pb with measurement, so the known error doesn't cover it.", "The remaining notes are on the crystal's structure and ground state.", "The gap in r²SCAN is typically 20 to 30% too narrow, by our tests.", "With spin–orbit coupling a gap in r²SCAN is usually too narrow, so it needn't be nearer the real one than the gap without."], "caution": "Some of these results are doubtful; see the notes after them.", "structure": {"cell": {"a": 5.857, "b": 8.196, "c": 5.897}, "sites": [["Pb", "4e", 0, 0.25, 0.481], ["Zr", "4a", 0, 0, 0], ["O", "4e", 0, 0.25, 0.9249], ["O", "8g", 0.25, 0.0455, 0.25]], "relaxed_in": "r²SCAN", "starting_structure": "a calculated one from the Open Quantum Materials Database"}, "values": {"sites": {"Pb": {"Vzz_1e21_V_per_m2": -7.49, "asymmetry": 0.44}, "Zr": {"Vzz_1e21_V_per_m2": -3.04, "asymmetry": 0.81, "isotope": "91Zr", "quadrupole_coupling_size_MHz": 12.9, "highest_NQR_line_MHz": 3.53}, "O1": {"Vzz_1e21_V_per_m2": -1.68, "asymmetry": 0.44, "Vzz_axis": "along b", "isotope": "17O", "quadrupole_coupling_size_MHz": 1.04, "highest_NQR_line_MHz": 0.302}, "O2": {"Vzz_1e21_V_per_m2": -2.05, "asymmetry": 0.82, "Vzz_axis": "towards a neighbouring Zr", "isotope": "17O", "quadrupole_coupling_size_MHz": 1.27, "highest_NQR_line_MHz": 0.345}}}, "ground_state": {"method": "r²SCAN", "program": "dft", "energy_above_hull_meV_per_atom": 47, "magnetic_order": "none"}, "notes_on_the_results": {"notes": ["By Löwdin's projections, O1's p orbital along the axis of Vzz holds 1.68 electrons, and the two across it 1.67 each on average; O2's p orbital along the axis of Vzz holds 1.68 electrons, and the two across it 1.66 each on average. These counts move charge from anions to cations, so they compare only between sites with like neighbours, and to about 0.03 electron. In our tests an imbalance of under 0.2 electron followed the gradient poorly.", "Where the asymmetry is near 1, Vzz's sign and axis say little.", "The remaining notes are on the crystal's structure and ground state.", "Another structure of this formula, a measured one (COD 2003071) in space group Pbam, lies 13 meV per atom below the crystal."]}, "run_times": {"this_property": ["r²SCAN single point with electric field gradients (10 atoms, 300 k-points): 9 s on 4 vCPUs (Intel Xeon).", "r²SCAN single point (10 atoms, 300 k-points): 23 s on 4 vCPUs (Intel Xeon).", "Together these used 2.1 vCPU-minutes."]}}